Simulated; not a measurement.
{"formula": "SrSnS2", "space_group": "P4/mmm", "property": "a calculation that gave no result", "of": {"calculation": "harmonic phonons", "settings": {"functional": "r2SCAN", "listed": true}}, "method": {"name": "harmonic phonons, for the crystal as relaxed in r²SCAN+rVV10", "program": "dft"}, "caution": "Some of these results are doubtful; see the notes after them.", "structure": {"cell": {"a": 4.177, "c": 5.902}, "sites": [["Sr", "1a", 0, 0, 0], ["Sn", "1d", 0.5, 0.5, 0.5], ["S", "1b", 0, 0, 0.5], ["S", "1c", 0.5, 0.5, 0]], "relaxed_in": "r²SCAN+rVV10", "starting_structure": "a calculated one from the Open Quantum Materials Database"}, "ground_state": {"method": "r²SCAN+rVV10", "program": "dft", "energy_above_hull_meV_per_atom": 51, "magnetic_order": "none"}, "notes_on_the_results": {"notes": ["The spectrum isn't settled, since in the runs for the forces the crystal didn't keep the energy or the gap with which it relaxed.", "The remaining notes are on the crystal's structure and ground state.", "The crystal lies 51 meV per atom above another structure of this formula, one built by analogy with a form of BaSnS₂, in space group P2_1/c.", "In r²SCAN+rVV10, a gap as narrow as this crystal's is often half the real one, or less."]}, "run_times": {"this_calculation": ["r²SCAN+rVV10 single point (4 atoms, 512 k-points): 11 s on 4 vCPUs (Intel Xeon)."]}}